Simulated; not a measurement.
{"formula": "Ag8Au2Zn3", "space_group": "P-1", "property": "electric field gradients and quadrupole couplings", "method": {"name": "r²SCAN", "program": "dft", "known_error": "These runs use's own PAW data, which differ from the ground state's."}, "notes": ["The gradients are for atoms at rest. Vzz is the tensor's principal value of largest size. A coupling is the size of eQVzz/h, for the isotope's tabulated quadrupole moment Q (Stone, IAEA, INDC(NDS)-0833, 2021). A site's number counts its element's sites in the structure's order.", "Spin–orbit coupling is left out, which can move the gradients at and beside Au. In our tests it moved some heavy elements' by next to nothing, and Bi's in Bi₂Se₃ by over half."], "caution": "Some of these results are doubtful; see the notes after them.", "values": {"sites": {"Ag1": {"Vzz_1e21_V_per_m2": -2.58, "asymmetry": 0.83}, "Ag2": {"Vzz_1e21_V_per_m2": 5.98, "asymmetry": 0.7}, "Ag3": {"Vzz_1e21_V_per_m2": 4.56, "asymmetry": 0.55}, "Ag4": {"Vzz_1e21_V_per_m2": -4.61, "asymmetry": 0.77}, "Au": {"Vzz_1e21_V_per_m2": 8.18, "asymmetry": 0.67, "Vzz_axis": "at 72° to its shortest bond (to Ag)", "isotope": "197Au", "quadrupole_coupling_size_MHz": 108, "highest_NQR_line_MHz": 58.0}, "Zn1": {"Vzz_1e21_V_per_m2": -1.91, "asymmetry": 0.93, "isotope": "67Zn", "quadrupole_coupling_size_MHz": 5.62, "highest_NQR_line_MHz": 1.5}, "Zn2": {"Vzz_1e21_V_per_m2": 1.66, "asymmetry": 0.29, "isotope": "67Zn", "quadrupole_coupling_size_MHz": 4.91, "highest_NQR_line_MHz": 1.45}}}, "structure": {"cell": {"a": 4.853, "b": 7.415, "c": 7.504, "alpha": 61.32, "beta": 78.46, "gamma": 73.48}, "sites": [["Ag", "2i", 0.0027, 0.5784, 0.1364], ["Ag", "2i", 0.0016, 0.859, 0.7157], ["Ag", "2i", 0.4933, 0.127, 0.7899], ["Ag", "2i", 0.4982, 0.5851, 0.6448], ["Au", "2i", 0.0082, 0.7184, 0.4243], ["Zn", "1a", 0, 0, 0], ["Zn", "2i", 0.4937, 0.2933, 0.0663]], "relaxed_in": "r²SCAN", "starting_structure": "a calculated one from the Alexandria database"}, "ground_state": {"method": "r²SCAN", "program": "dft", "energy_above_hull_meV_per_atom": 95, "magnetic_order": "none"}, "notes_on_the_results": {"notes": ["At Au, a coarser mesh of k-points changes the gradient by 6%.", "By Löwdin's projections in the DFT code, Au's d orbitals hold 9.80 electrons, and dxy + dx²−y² − (dxz + dyz)/2 − dz² is −0.02, with z along the axis of Vzz. These counts move charge from anions to cations, so they compare only between sites with like neighbours, and to about 0.03 electron. A positive imbalance makes Vzz more positive, but uneven p orbitals, which aren't counted, often outweigh it.", "The gradient at Au is less sure than the known error says. Those of linear gold(I) were 11 to 38% too small, and those of square-planar gold(III) up to 1.9 mm/s off, most of all where the measured one is near zero.", "At Ag1, Ag2, Ag3, Ag4, Zn1 and Zn2, a coarser mesh of k-points may change the gradient by up to a quarter, or by 0.04 × 10²¹ V/m² where it is small.", "Where the asymmetry is near 1, Vzz's sign and axis say little."]}, "run_times": {"this_property": ["r²SCAN single point with electric field gradients (13 atoms, 936 k-points): 79 s on 16 vCPUs (Intel Xeon).", "r²SCAN single point with electric field gradients on a coarser k-mesh as a check (13 atoms, 420 k-points): 62 s on 16 vCPUs (Intel Xeon).", "r²SCAN single point (13 atoms, 420 k-points): 92 s on 16 vCPUs (Intel Xeon).", "Together these used 62 vCPU-minutes."]}}